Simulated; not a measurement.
{"formula": "Ga3AlN4", "space_group": "Cm", "property": "Seebeck coefficient against doping and temperature", "of": {"carriers": "holes"}, "method": {"name": "Boltzmann equation at a constant relaxation time, on r²SCAN's bands with spin–orbit coupling", "program": "The DFT code and BoltzTraP2 26.3.1"}, "notes": ["BoltzTraP2 interpolated the bands from 252 k-points that symmetry leaves distinct, and misses further points near the edges by about 1 meV.", "Each mass is that of one parabolic band with as many holes and the same conductivity or Seebeck coefficient.", "The values without an axis are for grains of all orientations side by side. In so low a symmetry the axes are the conductivity's principal ones, which are found anew at each doping and temperature.", "While one sign of carrier conducts, the coefficient depends on how the relaxation time changes with energy, and not on its length. The second set of values has scattering in proportion to the density of states, which in doped crystals missed measurements by more, nearly always falling short, and sometimes had the wrong sign.", "Doping only moves the Fermi level in the static crystal's bands, which is crude at 10²¹ per cm³. Phonon drag and polarons are left out, and whether the crystal can be so doped or so heated isn't calculated.", "The remaining notes are on the crystal's structure and ground state.", "The gap in r²SCAN is typically 20 to 30% too narrow, by our tests."], "caution": "Some of these results are doubtful; see the notes after them.", "values": {"net_doping_per_cm3": [1e+18, 1e+19, 1e+20, 1e+21], "seebeck_coefficient_microvolt_per_K": {"300 K": [632, 435, 248, 93], "600 K": [734, 536, 340, 157], "900 K": [786, 588, 391, 200]}, "seebeck_coefficient_with_scattering_by_density_of_states_microvolt_per_K": {"300 K": [536, 341, 174, 67], "600 K": [668, 471, 280, 119], "900 K": [732, 534, 338, 159]}, "seebeck_coefficient_by_axis_microvolt_per_K": {"best conducting": {"300 K": [607, 411, 231, 91], "600 K": [725, 528, 333, 157], "900 K": [784, 586, 389, 202]}, "second": {"300 K": [649, 452, 259, 93], "600 K": [739, 541, 344, 158], "900 K": [789, 590, 393, 202]}, "third": {"300 K": [649, 451, 259, 94], "600 K": [738, 540, 343, 157], "900 K": [786, 588, 390, 197]}}, "conductivity_over_relaxation_time_1e18_per_ohm_m_s": {"300 K": [0.016, 0.16, 1.6, 17], "600 K": [0.017, 0.17, 1.7, 17], "900 K": [0.017, 0.17, 1.7, 17]}, "conductivity_over_relaxation_time_by_axis_1e18_per_ohm_m_s": {"best conducting": {"300 K": [0.02, 0.2, 1.9, 17], "600 K": [0.018, 0.18, 1.8, 18], "900 K": [0.018, 0.18, 1.8, 18]}, "second": {"300 K": [0.015, 0.15, 1.5, 17], "600 K": [0.016, 0.16, 1.6, 17], "900 K": [0.017, 0.17, 1.7, 17]}, "third": {"300 K": [0.014, 0.14, 1.4, 16], "600 K": [0.015, 0.15, 1.5, 16], "900 K": [0.016, 0.16, 1.6, 16]}}, "fermi_level_below_the_valence_band_top_eV": {"300 K": [-0.11, -0.05, 0.01, 0.13], "600 K": [-0.29, -0.18, -0.05, 0.11], "900 K": [-0.5, -0.32, -0.14, 0.07]}, "conductivity_mass_in_electron_masses": {"300 K": [1.7, 1.7, 1.7, 1.7], "600 K": [1.7, 1.7, 1.7, 1.7], "900 K": [1.7, 1.7, 1.7, 1.7]}, "seebeck_mass_in_electron_masses": {"300 K": [2.9, 2.9, 3.1, 3.3], "600 K": [3.2, 3.2, 3.2, 3.3], "900 K": [3.2, 3.2, 3.2, 3.2]}, "highest_power_factor_over_relaxation_time_1e10_W_per_m_K2_s": {"300 K": 15, "600 K": 42, "900 K": 68}, "doping_at_that_power_factor_per_cm3": {"300 K": 6e+20, "600 K": 1e+21, "900 K": 1e+21}, "seebeck_coefficient_at_that_power_factor_microvolt_per_K": {"300 K": 119, "600 K": 157, "900 K": 200}, "gap_of_these_bands_eV": 2.9}, "structure": {"cell": {"a": 11.647, "b": 3.164, "c": 5.477, "beta": 118.05}, "sites": [["Ga", "2a", 0, 0, 0], ["Ga", "2a", 0.2487, 0, 0.5817], ["Ga", "2a", 0.498, 0, 0.4964], ["Al", "2a", 0.7482, 0, 0.0808], ["N", "2a", 0.1908, 0, 0.1837], ["N", "2a", 0.4379, 0, 0.7712], ["N", "2a", 0.6879, 0, 0.6937], ["N", "2a", 0.9332, 0, 0.2651]], "relaxed_in": "r²SCAN", "starting_structure": "an ordered model of a disordered alloy, made by putting other elements into a structure from the Materials Project or the Crystallography Open Database and relaxing it with the learned potential PET-OMat"}, "ground_state": {"method": "r²SCAN", "program": "dft", "energy_above_hull_meV_per_atom": 4, "magnetic_order": "none"}, "notes_on_the_results": {"notes": ["The bands have a gap of 2.90 eV, against a gap of 2.90 eV without spin–orbit coupling.", "Within 0.3 eV of their top, the valence bands have maxima at Γ (one valley), at Γ (one valley, 0.03 eV lower) and at Γ (one valley, 0.04 eV lower).", "The highest power factor is sought among the dopings of 10¹⁷ to 10²¹ per cm³ that give the coefficient the carriers' own sign, and leave the Fermi level within 0.5 eV of the gap. At 600 and 900 K it is still rising at one of those limits."], "on_the_method": {"known_error": "In our only tests with gaps over 1 eV in r²SCAN, on three oxides and TiCoSb, whose gaps reach 2.2 eV, it fell short of all 14 measured coefficients, typically by a third."}}, "run_times": {"this_property": ["r²SCAN+SOC single point with band energies, 3 runs (8 atoms, 120 k-points): from 6 s (bands at 45 k-points) to 12 s (bands at 121 k-points) on 16 vCPUs (AMD EPYC), summing to 29 s.", "BoltzTraP2, band interpolation and Boltzmann transport (8 atoms, 12 bands, 252 irreducible k-points): 9 s on 4 vCPUs (Intel Xeon).", "BoltzTraP2, band interpolation and search for valleys (8 atoms, 12 bands, 252 irreducible k-points): 6 s on 4 vCPUs (Intel Xeon).", "Together these used 8.7 vCPU-minutes."]}}